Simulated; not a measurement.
{"material": "amorphous SiO₂/largely crystalline HfO₂ with an oxide layer of 75% Tl and 25% Sc", "family": "dipole layers between amorphous silica and largely crystalline hafnia", "design": {"dopant": "Sc", "codopant": "Tl", "share": 75}, "added_cations_1e14_per_cm2": {"Sc": 1.81, "Tl": 5.44}, "method": "Learned potentials made this structure. NEP89 quenched the two films, and PET-MAD relaxed them, and then, with every mass set to 25 u, melted the middle of the stack at 5000 K, held it at 3200 K for 4.5 ps, cooled it to 1400 K in 9 ps and then to 100 K, and relaxed it. r²SCAN at 500 eV (PAW, Γ point, dipole correction) then relaxed it for up to 12 steps, towards 0.12 eV/Å. Atoms tagged 0 stayed where the potentials put them, and those tagged 2 moved as one body. The undoped stacks' and crystalline oxides' values were calculated beforehand in the DFT code, with the same PAW files. A threshold shift is the vacuum step of a blank, which is the same stack with a layer of HfO₂, less this stack's.", "check_against_measurements": "This method missed its check: for six elements, differences between mean shifts were 0.32 V off, where 0.25 was allowed and predicting no change gives 0.44. That supports a large change's direction, and not its size. The other quantities are unchecked. Measured with Sc alone, in other stacks: −0.05 V for a whole film of its oxide, with fixed charge taken out (Adachi et al., ECS Transactions 11(4), 157, 2007). No measured shift was compared for Tl.", "limits": "There is no silicon channel, gate metal or fixed charge, and the layer was put at the interface by hand. The potentials have no explicit long-range electrostatics. PET-MAD's energies favour large dipoles more than r²SCAN's do, so it probably exaggerates differences between layers. The slab's free faces can set its gap. The melt's height is fixed by an assumed volume for each oxide, which the added thickness mostly repeats.", "note": "This is one small glass. Its step scatters from glass to glass by 0.6 to 1.2 V, depending on the layer, so only the mean of many is a prediction. A state's shares are as the DFT code divides it among the atoms, and another division would give other shares.", "zero_of_the_shifts": "The blank only adds HfO₂ to HfO₂, which should shift nothing, yet its vacuum step lies 0.26 ± 0.05 V from that of the stack with no layer, for an unknown cause. So the zero of these shifts is unsure by about that much, and those from the blank were mostly more negative than the measured ones.", "threshold_shift_of_all_cells_V": {"mean": -1.043, "standard_error": 0.072, "cells": 125, "mean_from_the_stack_with_no_layer": -0.776}, "r2SCAN": {"vacuum_step_hafnia_less_silica_eV": 1.183, "slab_gap_eV": 2.676, "highest_filled_state_shares": {"O": 0.85, "Si": 0.0, "Hf": 0.04, "Sc": 0.0, "Tl": 0.1}, "lowest_empty_state_shares": {"O": 0.62, "Si": 0.23, "Hf": 0.0, "Sc": 0.0, "Tl": 0.15}, "threshold_shift_V": -2.565, "largest_force_left_eV_per_angstrom": 0.1, "dopants": {"Sc": {"effective_coordination_number": 4.49, "oxygen_bond_angstrom": 2.113, "share_of_its_oxygens_on_Si": 0.4, "share_of_its_oxygens_on_Hf": 0.7}, "Tl": {"effective_coordination_number": 3.26, "oxygen_bond_angstrom": 2.59, "share_of_its_oxygens_on_Si": 0.62, "share_of_its_oxygens_on_Hf": 0.43}}, "Si_O_Si_bridges": 44, "oxygens_on_one_Si": 8, "O_O_bonds": 0}, "structure_from_the_learned_potentials": {"cell_angstrom": [10.5, 10.5, 29.0], "elements": "O O O O O O O O Si O Si O O O Si O Si O O Si O Si O O Si Si Si O O O Si O O O Si O Si O O O Si O O O O O O O O Si Si Si Si O Si O O O O Si O O Si O Si O Si O O O Si Si Hf O O Hf Hf O O O O Hf O O O O O Hf O Hf O O O O Hf O O Hf O Hf O Hf O O O O O O Hf O O O O Hf Hf Hf O Hf O O Hf O O O Hf O Hf O O O Hf Hf O O Hf O Hf O O O Hf O Hf O O Sc O Sc O Tl Tl O Tl O Tl Tl Tl O", "tags": "00101010110110110010100000011110010101010110100010100010111100111010101121212222121221211112112121121212221122221211212211212212212211211112121111111111111111", "positions_angstrom": [[5.346, 7.885, 5.534], [6.791, 5.822, 5.935], [8.671, 9.804, 13.076], [0.037, 2.566, 6.75], [5.803, 6.24, 11.702], [3.437, 4.273, 8.169], [8.433, 5.49, 12.046], [1.665, 0.792, 5.782], [4.078, 9.515, 13.347], [6.276, 1.14, 10.225], [1.586, 2.216, 6.544], [7.187, 5.264, 9.726], [8.526, 10.419, 10.382], [2.336, 8.826, 7.28], [7.149, 10.443, 9.473], [1.886, 4.035, 9.882], [7.77, 0.373, 6.383], [4.191, 5.452, 5.911], [6.606, 3.64, 11.536], [1.474, 7.513, 7.757], [4.86, 2.047, 12.318], [8.383, 5.905, 6.204], [7.542, 0.557, 7.978], [5.347, 9.317, 7.731], [9.937, 8.491, 5.994], [5.214, 8.133, 8.845], [2.143, 9.734, 5.919], [10.319, 3.634, 12.486], [4.074, 7.974, 12.705], [4.262, 7.909, 10.096], [8.743, 0.396, 11.942], [5.153, 6.782, 7.93], [8.458, 3.424, 8.07], [2.091, 2.204, 12.221], [2.932, 2.97, 8.984], [3.456, 10.436, 12.039], [5.375, 6.476, 6.333], [5.534, 9.944, 13.85], [8.534, 5.994, 7.829], [3.24, 5.877, 11.206], [9.028, 3.075, 6.572], [7.553, 1.436, 12.453], [9.686, 4.516, 9.987], [8.937, 9.77, 6.084], [0.669, 5.856, 11.472], [9.098, 7.178, 5.458], [3.725, 9.862, 5.478], [1.899, 6.135, 6.977], [10.206, 1.144, 11.793], [8.52, 4.809, 8.94], [4.373, 7.007, 11.471], [2.922, 4.879, 6.738], [5.168, 9.394, 6.102], [10.449, 7.977, 7.449], [7.21, 2.897, 16.292], [0.84, 8.941, 5.215], [6.566, 8.897, 9.608], [0.463, 1.77, 14.272], [8.766, 3.199, 16.019], [0.545, 2.197, 12.773], [6.382, 10.398, 5.669], [2.355, 1.893, 7.931], [1.871, 5.627, 10.362], [3.578, 1.994, 10.096], [6.307, 2.062, 11.593], [8.192, 1.866, 5.875], [3.458, 1.523, 11.692], [2.261, 3.598, 5.946], [1.644, 6.921, 9.293], [8.988, 4.465, 5.72], [9.879, 4.867, 11.568], [6.973, 5.189, 11.322], [3.949, 2.334, 23.36], [5.882, 9.149, 18.04], [2.66, 4.087, 23.73], [7.59, 8.418, 18.788], [1.283, 4.085, 22.26], [0.161, 9.336, 21.963], [7.941, 5.829, 21.769], [7.936, 9.33, 21.768], [10.19, 2.243, 18.311], [3.946, 9.334, 23.36], [6.322, 7.823, 20.196], [5.414, 5.834, 21.962], [5.1, 7.584, 23.781], [5.246, 6.038, 18.357], [2.687, 9.334, 21.777], [4.192, 5.52, 19.936], [1.44, 0.528, 16.755], [2.043, 7.217, 18.451], [7.856, 6.664, 17.808], [7.905, 7.582, 23.721], [0.619, 4.236, 20.277], [3.642, 7.416, 19.893], [1.283, 7.586, 22.262], [2.721, 5.258, 18.683], [2.655, 0.584, 23.731], [4.673, 9.105, 19.63], [1.045, 7.529, 20.209], [3.951, 5.834, 23.358], [9.091, 7.67, 19.98], [6.534, 4.085, 22.255], [1.145, 0.328, 20.028], [10.346, 7.586, 23.785], [5.102, 4.084, 23.782], [2.657, 7.587, 23.733], [3.062, 9.196, 18.256], [1.112, 3.531, 16.415], [9.194, 9.334, 23.352], [2.691, 5.838, 21.776], [0.164, 2.336, 21.964], [5.41, 9.336, 21.965], [2.778, 2.658, 18.954], [9.196, 2.335, 23.353], [6.86, 4.934, 18.231], [2.512, 0.7, 18.512], [5.097, 0.585, 23.784], [5.169, 1.974, 19.239], [7.904, 0.586, 23.717], [10.344, 0.585, 23.781], [10.272, 1.821, 16.213], [0.244, 8.371, 14.908], [7.907, 4.087, 23.73], [8.841, 0.456, 15.834], [6.527, 0.586, 22.252], [7.938, 2.343, 21.769], [10.426, 9.253, 19.664], [0.166, 5.837, 21.968], [10.348, 4.083, 23.783], [4.394, 1.257, 17.582], [1.281, 0.585, 22.26], [9.196, 5.833, 23.355], [8.427, 4.32, 19.429], [6.463, 4.351, 16.364], [6.53, 7.586, 22.251], [8.772, 10.156, 18.985], [1.619, 9.055, 16.02], [4.045, 0.479, 20.016], [7.024, 2.517, 17.959], [2.689, 2.332, 21.778], [9.749, 5.736, 19.928], [5.411, 2.336, 21.964], [1.217, 3.774, 18.397], [5.636, 3.982, 19.888], [0.289, 5.79, 18.2], [8.454, 1.906, 19.39], [2.475, 7.248, 16.461], [7.398, 0.211, 14.565], [6.508, 1.869, 15.281], [0.435, 8.636, 12.747], [5.11, 7.489, 16.165], [6.648, 0.911, 20.063], [9.562, 6.045, 15.916], [2.974, 9.542, 14.528], [3.943, 1.947, 15.367], [2.286, 5.064, 15.003], [0.785, 10.206, 9.859], [0.555, 8.622, 17.862]]}, "structure_after_r2SCAN": {"cell_angstrom": [10.5, 10.5, 29.0], "elements": "O O O O O O O O Si O Si O O O Si O Si O O Si O Si O O Si Si Si O O O Si O O O Si O Si O O O Si O O O O O O O O Si Si Si Si O Si O O O O Si O O Si O Si O Si O O O Si Si Hf O O Hf Hf O O O O Hf O O O O O Hf O Hf O O O O Hf O O Hf O Hf O Hf O O O O O O Hf O O O O Hf Hf Hf O Hf O O Hf O O O Hf O Hf O O O Hf Hf O O Hf O Hf O O O Hf O Hf O O Sc O Sc O Tl Tl O Tl O Tl Tl Tl O", "tags": "00101010110110110010100000011110010101010110100010100010111100111010101121212222121221211112112121121212221122221211212211212212212211211112121111111111111111", "positions_angstrom": [[5.346, 7.885, 5.534], [6.791, 5.822, 5.935], [8.711, 9.715, 12.974], [0.037, 2.566, 6.75], [5.784, 6.174, 11.686], [3.437, 4.273, 8.169], [8.423, 5.415, 12.043], [1.665, 0.792, 5.782], [4.025, 9.418, 13.287], [6.267, 1.072, 10.204], [1.586, 2.216, 6.544], [7.189, 5.26, 9.722], [8.547, 10.35, 10.319], [2.336, 8.826, 7.28], [7.167, 10.402, 9.46], [1.841, 4.008, 9.836], [7.77, 0.373, 6.383], [4.191, 5.452, 5.911], [6.609, 3.57, 11.47], [1.474, 7.513, 7.757], [4.89, 1.976, 12.312], [8.383, 5.905, 6.204], [7.542, 0.557, 7.978], [5.347, 9.317, 7.731], [9.937, 8.491, 5.994], [5.214, 8.133, 8.845], [2.143, 9.734, 5.919], [10.323, 3.558, 12.428], [3.972, 7.884, 12.643], [4.254, 7.877, 10.077], [8.792, 0.329, 11.863], [5.153, 6.782, 7.93], [8.458, 3.424, 8.07], [2.105, 2.166, 12.18], [2.932, 2.97, 8.984], [3.438, 10.39, 11.971], [5.375, 6.476, 6.333], [5.51, 9.802, 13.704], [8.534, 5.994, 7.829], [3.251, 5.792, 11.12], [9.028, 3.075, 6.572], [7.606, 1.373, 12.381], [9.7, 4.544, 9.966], [8.937, 9.77, 6.084], [0.669, 5.821, 11.483], [9.098, 7.178, 5.458], [3.725, 9.862, 5.478], [1.899, 6.135, 6.977], [10.24, 1.088, 11.685], [8.52, 4.809, 8.94], [4.355, 6.933, 11.434], [2.922, 4.879, 6.738], [5.168, 9.394, 6.102], [10.449, 7.977, 7.449], [7.14, 2.66, 16.172], [0.84, 8.941, 5.215], [6.573, 8.854, 9.583], [0.416, 1.612, 14.171], [8.692, 2.974, 15.879], [0.548, 2.115, 12.706], [6.382, 10.398, 5.669], [2.355, 1.893, 7.931], [1.844, 5.587, 10.346], [3.612, 2.02, 10.092], [6.329, 1.99, 11.575], [8.192, 1.866, 5.875], [3.485, 1.495, 11.678], [2.261, 3.598, 5.946], [1.616, 6.902, 9.29], [8.988, 4.465, 5.72], [9.88, 4.824, 11.565], [6.964, 5.128, 11.317], [3.868, 2.052, 23.234], [5.776, 8.898, 17.926], [2.579, 3.806, 23.604], [7.485, 8.164, 18.661], [1.202, 3.804, 22.134], [0.08, 9.055, 21.838], [7.86, 5.548, 21.644], [7.854, 9.049, 21.643], [10.104, 2.0, 18.189], [3.865, 9.052, 23.235], [6.219, 7.543, 20.055], [5.333, 5.553, 21.836], [5.019, 7.302, 23.655], [5.135, 5.77, 18.227], [2.606, 9.053, 21.652], [4.119, 5.268, 19.84], [1.382, 0.318, 16.649], [1.952, 6.947, 18.357], [7.692, 6.445, 17.6], [7.824, 7.301, 23.596], [0.506, 3.946, 20.152], [3.539, 7.152, 19.766], [1.202, 7.305, 22.136], [2.633, 4.999, 18.6], [2.574, 0.303, 23.606], [4.572, 8.838, 19.517], [0.93, 7.251, 20.088], [3.87, 5.552, 23.232], [8.975, 7.387, 19.818], [6.454, 3.804, 22.129], [1.028, 0.065, 19.909], [10.265, 7.305, 23.659], [5.021, 3.803, 23.657], [2.576, 7.306, 23.608], [2.98, 8.954, 18.112], [1.027, 3.322, 16.304], [9.113, 9.052, 23.227], [2.61, 5.556, 21.651], [0.083, 2.055, 21.838], [5.329, 9.055, 21.839], [2.704, 2.409, 18.832], [9.115, 2.054, 23.228], [6.76, 4.688, 18.095], [2.409, 0.452, 18.448], [5.016, 0.304, 23.659], [5.08, 1.724, 19.134], [7.823, 0.305, 23.592], [10.263, 0.304, 23.656], [10.218, 1.613, 16.132], [0.208, 8.161, 14.877], [7.826, 3.806, 23.605], [8.791, 0.246, 15.742], [6.446, 0.304, 22.127], [7.857, 2.062, 21.644], [10.313, 8.979, 19.574], [0.086, 5.556, 21.843], [10.268, 3.802, 23.658], [4.315, 1.025, 17.468], [1.2, 0.304, 22.134], [9.115, 5.552, 23.23], [8.321, 4.094, 19.288], [6.372, 4.106, 16.224], [6.449, 7.304, 22.126], [8.684, 9.902, 18.876], [1.607, 8.843, 15.996], [3.951, 0.219, 19.891], [6.948, 2.279, 17.826], [2.608, 2.05, 21.652], [9.653, 5.467, 19.852], [5.33, 2.055, 21.839], [1.145, 3.544, 18.299], [5.552, 3.727, 19.767], [0.192, 5.536, 18.09], [8.36, 1.62, 19.285], [2.422, 7.006, 16.362], [7.367, 0.018, 14.476], [6.438, 1.647, 15.147], [0.437, 8.575, 12.821], [5.091, 7.198, 16.072], [6.566, 0.651, 19.928], [9.472, 5.758, 15.865], [2.906, 9.432, 14.446], [3.819, 1.795, 15.35], [2.141, 4.904, 14.881], [1.21, 9.903, 10.172], [0.486, 8.392, 17.765]]}, "run_times": ["melt and quench of 2 cells with the learned potential PET-MAD, 64 runs (158 atoms): 2,250 to 5,019 s each on 4 vCPUs (AMD EPYC, Intel Xeon).", "r²SCAN relaxation, 125 runs (158 atoms): 89 to 966 s each on 16 vCPUs (AMD EPYC, Intel Xeon).", "HSE06 single point, 4 runs (158 atoms): 521 to 695 s each on 16 vCPUs (AMD EPYC, Intel Xeon)."]}